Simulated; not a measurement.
{"formula": "K4Pu3SbS8", "space_group": "R-3m", "property": "refractive index and optical absorption", "method": {"name": "r²SCAN+rVV10 by independent particles, moved to HSE06's gap, without excitons, local fields, phonons or spin–orbit coupling", "program": "dft", "known_error": "We have no test on magnets, and in our tests on 54 other crystals with direct gaps over 1.2 eV, it missed the refractive index measured below the gap by 3% on average."}, "notes": ["Spin–orbit coupling, which is left out, splits a partly filled f shell, and may change the gap and this spectrum markedly.", "The onsets share the error of HSE06's gap. We have no test on such magnets, and in our tests on four magnetic dioxides of actinides HSE06 missed the measured gap by 0.3 eV on average.", "Coordinates of k are in the reciprocal axes of the conventional cell.", "The remaining notes are on the crystal's structure and ground state.", "A partly filled 5f shell has several states in r²SCAN, and a calculation can end in one that is up to 0.1 eV per atom above the lowest, with another gap and another ranking of the magnetic orders.", "r²SCAN puts the filled 5f levels of plutonium too high and the empty ones too low, so the real gap may be much wider than r²SCAN's.", "With spin–orbit coupling a gap in r²SCAN+rVV10 is usually too narrow, so it needn't be nearer the real one than the gap without.", "r²SCAN+rVV10 can choose the wrong magnetic order, or give one to a crystal that really has none."], "caution": "Some of these results are doubtful; see the notes after them.", "structure": {"cell": {"a": 8.238, "c": 21.654}, "sites": [["K", "3a", 0, 0, 0], ["K", "9e", 0.5, 0, 0], ["Pu", "9d", 0.5, 0, 0.5], ["Sb", "3b", 0, 0, 0.5], ["S", "6c", 0, 0, 0.2358], ["S", "18h", 0.1678, 0.8322, 0.0982]], "relaxed_in": "r²SCAN+rVV10", "starting_structure": "a calculated one from the Alexandria database"}, "values": {"refractive_index_at_long_wavelengths": 2.3, "electronic_permittivity": 5.28, "refractive_index_at_589_nm": 2.45, "refractive_index_at_589_nm_by_polarisation": {"across c": 2.56, "along c": 2.2}, "birefringence_at_long_wavelengths": 0.259, "birefringence_at_589_nm": 0.364, "abbe_number": null, "onset_of_direct_absorption_at_1_per_μm_eV": 2.56, "onset_above_band_gap_eV": 0.14, "onset_of_direct_absorption_at_10_per_μm_eV": 3.2, "direct_absorption_at_589_nm_per_μm": 0, "efficiency_of_an_ideal_solar_cell_0.5_μm_thick_by_direct_absorption_percent": 10.5}, "ground_state": {"method": "r²SCAN+rVV10", "program": "dft", "energy_above_hull_meV_per_atom": 6, "magnetic_order": "ferromagnetic", "kind_of_order_is_decided_in_this_method": false}, "notes_on_the_results": {"notes": ["Every transition is moved up by 1.68 eV, which makes the least direct gap 2.54 eV, as in HSE06. The band gap in HSE06 is 2.43 eV, and without phonons nothing is absorbed between the two. The calculated cell is nearly 4 copies of a smaller one, whose bands it folds together, so the least direct gap here may be an indirect gap of that smaller cell.", "The transition across r²SCAN+rVV10's least direct gap, at a point near k = (0.36, 0, 0.96) in this cell's folded zone, is forbidden or nearly so: its Kane energy 2|p|²/m is under 0.01 eV. The first transition at that point whose mean Kane energy is 1 eV or more lies 2.12 eV higher.", "Some polarisation reaches 1 per μm at 2.56 eV, and at 2.79 eV all of them do, a spread of 0.23 eV. By axis, it is first reached at 2.56 eV across c and 2.79 eV along c.", "Up to 10 eV, the mean ε₂, smoothed by 0.1 eV, has peaks of 2.5 at 3.3 eV, 2.8 at 4.1 eV and 7.8 at 6.8 eV.", "The mean index rises by 0.2340 from 656 to 486 nm, for an Abbe number of 6.2, which doesn't count, since the crystal absorbs at or near those wavelengths.", "Sunlight (AM1.5G) offers 7.2 mA/cm² above the band gap of 2.43 eV, of which a film 500 nm thick on a mirror, with no reflection at its front, absorbs 5.4 by direct transitions. With only the radiative loss of a perfect absorber with that gap, a film's efficiency would be 10.5%. That is as uncertain as the absorption near the edge.", "The shift exceeds the gap that it corrects, so the strength of the absorption near the edge is uncertain. Where that absorption is strong, the index is uncertain too, even at long wavelengths. In a magnet one shift for all transitions is crude, and those within an ion's own shell, which colour many such crystals, are missing. With Pu, spin–orbit coupling could lower the edge by anything from almost nothing to about 1.2 eV, and no value from this spectrum is corrected for that. If p, d or f levels of Pu and Sb form a band edge, spin–orbit coupling mixes them, which can brighten a weak or forbidden transition, though not one that parity forbids, and can shrink the spread between polarisations. r²SCAN+rVV10 misplaces the f levels of Pu, so the transitions from or to them are unreliable.", "The remaining notes are on the crystal's structure and ground state.", "The ground state's moments on plutonium are the spins alone, without the orbital moments that spin–orbit coupling brings. The real moments on plutonium, and their order, may be quite different, or they may vanish.", "The magnetic order is undecided, since the lowest states are too close to rank with confidence."]}, "run_times": {"this_property": ["HSE06 single point with band energies, 2 runs (16 atoms, 16 k-points, bands at 4 k-points, spin-polarised): 3.5 to 3.8 min each on 16 vCPUs (Intel Xeon).", "PBEsol+U single point, 2 runs (16 atoms, 9 k-points, spin-polarised): 8 to 30 s each on 4 vCPUs (Intel Xeon).", "PBEsol+U search for the lowest filling of the orbitals (16 atoms, 9 k-points, spin-polarised, light settings): 1.7 min on 4 vCPUs (Intel Xeon).", "r²SCAN+rVV10 single point with independent-particle optics, 2 runs (16 atoms, 98 k-points, spin-polarised): 1.8 min (1 k-point for the optics, 61 empty bands) and 5.5 min (113 empty bands, k·p interpolation between the k-points) on 16 vCPUs (Intel Xeon).", "Together these used 4.0 vCPU-hours."]}}